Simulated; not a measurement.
{"formula": "LaCuPb", "space_group": "P6_3/mmc", "property": "Bader charges", "method": {"name": "r²SCAN, with Bader's analysis of the density", "program": "our DFT code", "known_error": "In our tests on over 100 crystals, our DFT code's and VASP's mean charges of an element differed by 0.01 e in the median, and by about 0.3 e at most, in perchlorates, where our DFT code's match a calculation with all the electrons."}, "notes": ["A Bader charge is not an oxidation state: in a salt it's usually smaller, and in an alloy it also counts how the atoms share the space.", "Our own script averages the atoms' charges, and gives any maximum of the density on a bond between two like atoms of a non-metal or metalloid to those atoms.", "Electrons between the atoms, as in an electride, count as an atom's unless the density has a maximum there.", "The values leave out spin–orbit coupling.", "The remaining notes are on the crystal's structure and ground state.", "A real form can lie above another if it is made at high pressure or temperature. DFT can also misrank two forms, as r²SCAN puts rutile above anatase, and hcp Co above bcc."], "structure": {"cell": {"a": 4.641, "c": 8.328}, "sites": [["La", "2a", 0, 0, 0], ["Cu", "2c", "1/3", "2/3", 0.25], ["Pb", "2d", "1/3", "2/3", 0.75]], "relaxed_in": "r²SCAN", "starting_structure": "a calculated one from the Materials Project"}, "values": {"mean_charges_e": {"La": 1.52, "Cu": -0.4, "Pb": -1.13}, "mean_basin_volumes_Å3": {"La": 24.1, "Cu": 19.7, "Pb": 33.8}}, "ground_state": {"method": "r²SCAN", "program": "our DFT code", "energy_above_hull_meV_per_atom": 33, "magnetic_order": "none"}, "notes_on_the_results": {"notes": ["The remaining notes are on the crystal's structure and ground state.", "The crystal lies 33 meV per atom above another structure of this formula, one from Alexandria in space group F-43m.", "Spin–orbit coupling takes the ground state's density of states at the Fermi level from 0.16 to 0.19 per eV per atom."]}, "run_times": {"this_property": ["Our DFT code, r²SCAN single point with Bader charges (6 atoms, 726 k-points): 18 s on 4 vCPUs (AMD EPYC)."]}}